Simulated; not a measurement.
{"formula": "TiTaGeC", "space_group": "P-6m2", "property": "orbital make-up of the electronic states", "method": {"name": "r²SCAN, with Löwdin's projections of the states", "program": "our DFT code", "known_error": "In our tests on 61 crystals, our DFT code and VASP agreed within 0.05 eV on a centre and 1 point on a share nine times in ten, but another choice of orbitals often changes a share by 10 to 60% of itself, and typically moves a centre by 0.1 eV, or by 0.3 for an early metal's d and 0.7 for a metal's p."}, "notes": ["Our DFT code projects the states on free atoms' orbitals, made orthogonal by Löwdin's method, and our own script averages over energy, so counts and shares are approximate.", "A shell's centre is the mean energy of the middle 80% of its filled states, over all its element's atoms, and its marks are the means around their 10% and 90% points. Its count includes its share of the bonds, so a formally empty shell has one too.", "Energies are from the Fermi level, and states are counted down to −17 eV. A shell may have gaps between its marks, so its centre is a mean and needn't be a level. Weight in a distant band can pull a mark far out, and the centre too.", "Densities of states are of both spins, and are converged to about 5%, except beside narrow peaks and in dips. Those at the Fermi level are averaged over about 0.1 eV, so beside a steep edge they take in its tail.", "The rest of the states lies in shells that aren't named, such as most elements' outer s, or in no orbital, as between the atoms. Most metals' empty p shells aren't projected on, so their neighbours' counts and shares take in part of that weight.", "These states are calculated without spin–orbit coupling, which would split Ta 5d."], "structure": {"cell": {"a": 3.125, "c": 12.935}, "sites": [["Ti", "2g", 0, 0, 0.3423], ["Ta", "2h", "1/3", "2/3", 0.159], ["Ge", "1a", 0, 0, 0], ["Ge", "1d", "1/3", "2/3", 0.5], ["C", "2i", "2/3", "1/3", 0.2547]], "relaxed_in": "r²SCAN", "starting_structure": "a calculated one from the Open Quantum Materials Database"}, "values": {"filled_shells": {"Ti 3d": {"electrons_per_atom": 2.9, "centre_eV": -2.85, "lower_mark_eV": -7.3, "upper_mark_eV": -0.4}, "Ta 5d": {"electrons_per_atom": 4.0, "centre_eV": -3.8, "lower_mark_eV": null, "upper_mark_eV": -0.9}, "Ge 4s": {"electrons_per_atom": 1.4, "centre_eV": -9.1, "lower_mark_eV": -11.3, "upper_mark_eV": -4.9}, "Ge 4p": {"electrons_per_atom": 2.8, "centre_eV": -3.61, "lower_mark_eV": null, "upper_mark_eV": -1.4}, "C 2p": {"electrons_per_atom": 3.3, "centre_eV": -4.53, "lower_mark_eV": -6.2, "upper_mark_eV": -3.1}}, "states_at_the_fermi_level_per_eV_per_atom": 0.54, "mean_states_per_eV_per_atom_in_ranges_from_the_fermi_level": {"−1.5 to 0 eV": 0.32, "−0.3 to 0 eV": 0.46, "0 to 0.3 eV": 0.57, "0 to 1.5 eV": 0.56}, "shares_at_the_fermi_level_percent": {"Ti 3d": 40, "Ta 5d": 38, "Ge 4p": 14, "C 2p": 4, "Ge 4s": 2, "the rest": 3}, "states_at_the_fermi_level_per_eV_per_atom_of_its_element": {"Ti 3d": 0.87, "Ta 5d": 0.82, "Ge 4s": 0.033, "Ge 4p": 0.3, "C 2p": 0.075}}, "ground_state": {"method": "r²SCAN", "program": "our DFT code", "energy_above_hull_meV_per_atom": 10, "magnetic_order": "none"}, "notes_on_the_results": {"notes": ["Part of Ta 5d lies far down, among the s bands, which pull its lower mark down to −9.1 eV, so that isn't given as a value.", "Part of Ge 4p lies far down, among the s bands, which pull its lower mark down to −7.8 eV, so that isn't given as a value.", "Within 1.5 eV of the Fermi level the density of states, per eV and atom and averaged over about 0.1 eV, is highest (0.70) at +1.15 eV. Within 1.5 eV of the Fermi level it is lowest (0.23) at −0.65 eV."]}, "run_times": {"this_property": ["Our DFT code, r²SCAN single point with density of states (8 atoms, 507 k-points, 2,880-point k-mesh for the density of states): 36 s on 4 vCPUs (AMD EPYC)."]}}